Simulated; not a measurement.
{"formula": "AgZn2InTe4", "space_group": "I-42m", "property": "point defect", "of": {"defect": "Zn on In's site"}, "method": {"name": "HSE06 supercell at one k-point, with the atoms held where r²SCAN+rVV10 left them after a search in PBEsol, and corrected for its size", "program": "VASP 6.6.1, with our DFT code for the band gap and the permittivities, and pydefect 0.10.1 for the correction"}, "notes": ["Charges from +1 to −1 were calculated, in a supercell of 48 atoms whose images lie 11.7 Å apart. There, at one mean-value k-point, away from Γ, VASP relaxed nine defect structures with PBEsol, and then, with r²SCAN+rVV10, the best at each charge that the defect held. A relaxation stops, often at its first step in the second functional, once it is predicted to gain under 4 meV more in the first or 8 meV in the second, and that gain is counted. One that runs out of steps may have up to 50 meV left. The size correction (after Kumagai and Oba) uses a static permittivity of 11.1 to 11.4 by axis.", "Only the nearest neighbours are listed, so longer bonds may be left out.", "A shallow level's depth isn't the hybrid's own, since the model takes its mass and permittivity from the study in r²SCAN.", "The remaining notes are on the crystal's structure and ground state.", "r²SCAN+rVV10 puts Cu's and Ag's filled d levels too high, so such a compound's gap is typically 0.6 to 1.1 eV too narrow, and can close.", "With spin–orbit coupling a gap in r²SCAN+rVV10 is usually too narrow, so it needn't be nearer the real one than the gap without."], "values": {"host_band_gap_eV": 1.53, "stable_charges": [0, -1], "transition_levels": [{"charges": "0/-1", "above_valence_band_eV": 0.05, "below_conduction_band_eV": 1.48, "kind": "shallow acceptor"}]}, "structure": {"cell": {"a": 6.259, "c": 12.526}, "sites": [["Ag", "2a", 0, 0, 0], ["Zn", "4d", 0, 0.5, 0.25], ["In", "2b", 0, 0, 0.5], ["Te", "8i", 0.2472, 0.2472, 0.1335]], "relaxed_in": "r²SCAN+rVV10", "starting_structure": "a calculated one from the Materials Project"}, "ground_state": {"method": "r²SCAN+rVV10", "program": "our DFT code", "energy_above_hull_meV_per_atom": 10, "magnetic_order": "none"}, "notes_on_the_results": {"notes": ["VASP then ran HSE06 on two of the defect's structures and on the perfect cell, with the atoms held. Those are the states that were stable in r²SCAN or might become so, and the hybrid hasn't tested any other charge. The valence-band top is the perfect cell's highest level, moved by r²SCAN's step from its k-point to the true top, and the gap of 1.5 eV is HSE06's by our DFT code. These values leave out spin–orbit coupling, which narrows the ground state's gap by 0.24 eV.", "As the Fermi level rises through the gap, the defect's charge goes from 0 to −1. (0/−1) is shallow: no deeper state of its hole was found, and a hydrogen-like model with a calculated band mass of 0.5 free-electron masses binds it by roughly 0.054 eV. No positive state was found to be stable in the gap.", "Counting from the valence-band top, the study from r²SCAN+rVV10's energies, in the same gap, has (0/−1) shallow, about 0.054 eV from the valence-band top by a hydrogen-like model.", "At a charge of −1, it has 4 Te at 2.63 Å, where In had 4 Te at 2.79 Å."], "on_the_method": {"known_error": "This sort of defect wasn't checked systematically, but donors' levels deeper than 0.1 eV were 0.3 eV from measured ones on average, and anion vacancies' 0.5 eV."}}, "run_times": {"this_property": ["Our DFT code, r²SCAN single point, 2 runs (8 atoms): 7 s (36 k-points) and 28 s (147 k-points) on 4 vCPUs.", "Our DFT code, r²SCAN single point with band energies, 2 runs (8 atoms, 36 k-points): 11 s (bands at 10 k-points) and 14 s (bands at 39 k-points) on 4 vCPUs (Intel Xeon 6975P-C).", "Our DFT code, HSE06 single point with band energies (8 atoms, 75 k-points, bands at 3 k-points): 88 s on 16 vCPUs (AMD EPYC).", "Our DFT code, r²SCAN single point with band energies (8 atoms, 75 k-points, bands at 4 k-points): 11 s on 4 vCPUs (AMD EPYC).", "Our DFT code, r²SCAN DFPT Γ-point phonons, permittivity and Born charges with their ground state (8 atoms, 5×5×5 k-mesh, 7×7×7 k-mesh for the density and further k-points of its own for the field's response): 1.7 min on 16 vCPUs (AMD EPYC).", "pydefect, finite-size charge corrections, 9 runs: 2 to 3 s each on 4 vCPUs (AMD EPYC), summing to 21 s.", "Its runs, timed or not, include those on the perfect crystal, and the semilocal search for the defect's structures."]}}